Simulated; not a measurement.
{"formula": "In2GeTe", "space_group": "I-42d", "property": "Seebeck coefficient against doping and temperature", "of": {"carriers": "holes"}, "method": {"name": "Boltzmann equation at a constant relaxation time, on HSE06's bands with spin–orbit coupling, as our own script fitted them to its levels and r²SCAN's", "program": "The DFT code and BoltzTraP2 26.3.1", "known_error": "In our tests on five undoped semimetals at 300 K, it had the wrong sign in two, and missed the measured coefficients by 8 to 79 μV/K, while it gave another, Fe₂VAl, a false gap of about 1 eV. In later tests with the DFT code on ScAs and WSi₂, whose bands overlap by over 1 eV, it had the right signs, and missed their small coefficients by up to 7 μV/K. In our tests on 16 doped crystals with gaps under 1 eV in r²SCAN, it missed 66 measured coefficients by 20 μV/K in the median, and nine in ten by under 70."}, "notes": ["BoltzTraP2 interpolated the bands from 121 k-points that symmetry leaves distinct, and misses further points near the edges by about 2 meV.", "The undoped values hang on the gap, and the coefficient above all on the assumption that electrons and holes have the same relaxation time. At 300 K they hold only for a perfect crystal, since a real one's defects can outnumber so few carriers.", "Each mass is that of one parabolic band with as many holes and the same conductivity or Seebeck coefficient. Those are of the holes alone, and count the undoped crystal's own among them.", "The values without an axis are for grains of all orientations side by side.", "While one sign of carrier conducts, the coefficient depends on how the relaxation time changes with energy, and not on its length. The second set of values has scattering in proportion to the density of states, which in doped crystals missed measurements by more, nearly always falling short, and sometimes had the wrong sign.", "Doping only moves the Fermi level in the static crystal's bands, which is crude at 10²¹ per cm³. Phonon drag and polarons are left out, and whether the crystal can be so doped or so heated isn't calculated.", "The remaining notes are on the crystal's structure and ground state.", "The ground state's two gaps alone don't show whether spin–orbit coupling has inverted the bands.", "With spin–orbit coupling a gap in r²SCAN+rVV10 is usually too narrow, unless the bands are inverted, so it needn't be nearer the real one than the gap without."], "caution": "Some of these results are doubtful; see the notes after them.", "structure": {"cell": {"a": 6.358, "c": 12.747}, "sites": [["In", "8d", 0.206, 0.25, 0.125], ["Ge", "4a", 0, 0, 0], ["Te", "4b", 0, 0, 0.5]], "relaxed_in": "r²SCAN+rVV10", "starting_structure": "a calculated one from the Alexandria database"}, "values": {"net_doping_per_cm3": [1e+18, 1e+19, 1e+20, 1e+21], "seebeck_coefficient_microvolt_per_K": {"300 K": [379, 216, 96, 34], "600 K": [428, 336, 171, 66], "900 K": [-56, 366, 228, 95]}, "seebeck_coefficient_with_scattering_by_density_of_states_microvolt_per_K": {"300 K": [222, 81, 46, 5], "600 K": [-314, 158, 87, 14], "900 K": [-222, -224, 101, 27]}, "seebeck_coefficient_by_axis_microvolt_per_K": {"a": {"300 K": [369, 211, 97, 32], "600 K": [425, 334, 171, 63], "900 K": [-59, 364, 226, 90]}, "c": {"300 K": [404, 225, 95, 36], "600 K": [435, 339, 172, 72], "900 K": [-50, 372, 232, 104]}}, "conductivity_over_relaxation_time_1e18_per_ohm_m_s": {"300 K": [0.079, 0.69, 5.9, 46], "600 K": [0.069, 0.61, 5.6, 45], "900 K": [0.27, 0.59, 5.3, 43]}, "conductivity_over_relaxation_time_by_axis_1e18_per_ohm_m_s": {"a": {"300 K": [0.085, 0.72, 6.0, 47], "600 K": [0.072, 0.63, 5.8, 46], "900 K": [0.28, 0.6, 5.4, 43]}, "c": {"300 K": [0.067, 0.63, 5.6, 45], "600 K": [0.064, 0.57, 5.3, 44], "900 K": [0.25, 0.55, 5.0, 43]}}, "undoped_seebeck_coefficient_microvolt_per_K": {"300 K": -506, "600 K": -254, "900 K": -169}, "undoped_seebeck_coefficient_with_scattering_by_density_of_states_microvolt_per_K": {"300 K": -599, "600 K": -280, "900 K": -178}, "undoped_seebeck_coefficient_by_axis_microvolt_per_K": {"a": {"300 K": -501, "600 K": -255, "900 K": -170}, "c": {"300 K": -516, "600 K": -253, "900 K": -168}}, "undoped_conductivity_over_relaxation_time_1e18_per_ohm_m_s": {"300 K": 0.00064, "600 K": 0.067, "900 K": 0.38}, "undoped_conductivity_over_relaxation_time_by_axis_1e18_per_ohm_m_s": {"a": {"300 K": 0.00067, "600 K": 0.07, "900 K": 0.4}, "c": {"300 K": 0.00057, "600 K": 0.061, "900 K": 0.35}}, "undoped_carriers_of_each_sign_per_cm3": {"300 K": 750000000000000.0, "600 K": 1e+17, "900 K": 7.2e+17}, "fermi_level_below_the_valence_band_top_eV": {"300 K": [-0.03, 0.03, 0.14, 0.42], "600 K": [-0.16, -0.03, 0.12, 0.41], "900 K": [-0.28, -0.13, 0.07, 0.39]}, "conductivity_mass_in_electron_masses": {"300 K": [0.36, 0.41, 0.48, 0.61], "600 K": [0.45, 0.46, 0.5, 0.62], "900 K": [0.51, 0.51, 0.53, 0.65]}, "seebeck_mass_in_electron_masses": {"300 K": [0.41, 0.51, 0.74, 1.1], "600 K": [0.66, 0.68, 0.8, 1.1], "900 K": [0.8, 0.81, 0.88, 1.1]}, "highest_power_factor_over_relaxation_time_1e10_W_per_m_K2_s": {"300 K": 5.5, "600 K": 20, "900 K": 39}, "doping_at_that_power_factor_per_cm3": {"300 K": 2e+20, "600 K": 7e+20, "900 K": 7e+20}, "seebeck_coefficient_at_that_power_factor_microvolt_per_K": {"300 K": 69, "600 K": 78, "900 K": 109}, "with_a_coefficient_of_at_least_100_microvolt_per_K": {"highest_power_factor_over_relaxation_time_1e10_W_per_m_K2_s": {"300 K": 5.4, "600 K": 20}, "doping_at_that_power_factor_per_cm3": {"300 K": 9e+19, "600 K": 4e+20}, "seebeck_coefficient_at_that_power_factor_microvolt_per_K": {"300 K": 101, "600 K": 100}}, "gap_of_these_bands_eV": 0.36}, "ground_state": {"method": "r²SCAN+rVV10", "program": "dft", "energy_above_hull_meV_per_atom": 6, "magnetic_order": "none"}, "notes_on_the_results": {"notes": ["The bands are r²SCAN's, corrected by a fit to HSE06's own levels at 36 k-points. Near the edges the fit misses a point that is left out of it by about 5 meV, on average.", "The bands have a gap of 0.36 eV, against a gap of 0.10 eV in r²SCAN with spin–orbit coupling. HSE06 was made self-consistent on a thin k-mesh, which can widen a narrow gap by about 0.05 eV.", "Within 0.3 eV of their top, the valence bands have maxima at Γ (one valley) and at Γ (one valley, 0.08 eV lower).", "The undoped crystal's own electrons and holes change the coefficient by 10 μV/K or more up to 10¹⁸ per cm³ at 600 K and up to 10¹⁹ at 900 K, and the second set's often at heavier doping and lower temperature too. Those values, of which some even have their sign reversed, hang on the gap, and on giving electrons and holes the same relaxation time.", "The highest power factor is sought among the dopings of 10¹⁷ to 10²¹ per cm³ that give the coefficient the carriers' own sign, and leave the Fermi level within 0.5 eV of the gap. At 300 and 600 K its coefficient is under 100 μV/K in size, so the carriers' own conduction of heat would leave a poor thermoelectric.", "The remaining notes are on the crystal's structure and ground state.", "In r²SCAN+rVV10, a gap as narrow as this crystal's is often half the real one, or less."]}, "run_times": {"this_property": ["r²SCAN single point, 2 runs (8 atoms): 6 s (32 k-points) and 11 s (147 k-points) on 4 vCPUs (Intel Xeon).", "r²SCAN single point with band energies, 4 runs (8 atoms, 5×5×5 k-mesh): from 11 s (bands at 10 k-points) to 27 s (bands at 61 k-points) on 4 vCPUs (Intel Xeon), summing to 64 s.", "r²SCAN+SOC single point with band energies, 5 runs (8 atoms, 75 k-points): from 14 s (bands at 8 k-points) to 34 s (bands at 60 k-points) on 16 vCPUs (AMD EPYC), summing to 1.8 min.", "r²SCAN+SOC single point with band energies, 2 runs (8 atoms, 75 k-points): 29 s (bands at 4 k-points) and 31 s (bands at 5 k-points) on 4 vCPUs (AMD EPYC).", "Gaussian-process model of a hybrid's correction to the bands, 3 runs: 1 s each on 4 vCPUs (AMD EPYC), summing to 3 s.", "HSE06+SOC single point with band energies, 2 runs (8 atoms, 16 k-points, light settings): 3.8 min (bands at 13 k-points) and 4.1 min (bands at 18 k-points) on 16 vCPUs (AMD EPYC).", "BoltzTraP2, band interpolation and Boltzmann transport (8 atoms, 10 bands, 121 irreducible k-points): 8 s on 4 vCPUs (AMD EPYC).", "BoltzTraP2, band interpolation and search for valleys (8 atoms, 10 bands, 121 irreducible k-points): 8 s on 4 vCPUs (AMD EPYC).", "Together these used 2.8 vCPU-hours."]}}